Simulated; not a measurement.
{"formula": "Mg2MnO3", "space_group": "Immm", "property": "band gap and magnetic moments under pressure", "method": {"name": "r²SCAN+U (U = 1.7 eV on Mn), from cells of slightly less and more volume with the shape and atoms relaxed, at 0 K", "program": "dft", "known_error": "In our tests of r²SCAN on nine mostly stiff crystals without moments, the gap's dE/d ln V was on average 1.0 eV from the measured one and its dE/dP 7 meV per GPa, though a soft crystal's error per GPa can be many times that, and those tests say nothing of a magnet's slopes."}, "notes": ["The remaining notes are on the crystal's structure and ground state.", "In our tests on oxides of divalent Mn or Ni, the gap in r²SCAN with a U was mostly too narrow, by up to 1.8 eV.", "r²SCAN+U can choose the wrong magnetic order, or give one to a crystal that really has none."], "caution": "The crystal's structure or ground state is in some doubt; see the notes after the results.", "values": {"gap_slope_with_pressure_meV_per_GPa": 25.3, "gap_slope_with_log_volume_eV": -4.13, "least_direct_gap_slope_with_log_volume_eV": -4.52, "log_moment_slope_with_log_volume": 0.11, "hydrostatic_bulk_modulus_GPa": 164}, "structure": {"cell": {"a": 3.022, "b": 4.298, "c": 9.141}, "sites": [["Mg", "4i", 0, 0, 0.3328], ["Mn", "2a", 0, 0, 0], ["O", "2d", 0.5, 0, 0.5], ["O", "4j", 0.5, 0, 0.1759]], "relaxed_in": "r²SCAN+U (U = 1.7 eV on Mn)", "starting_structure": "a calculated one from the Open Quantum Materials Database"}, "ground_state": {"method": "r²SCAN+U", "program": "dft", "energy_above_hull_meV_per_atom": 22, "band_gap_eV": 2.98, "magnetic_order": "antiferromagnetic"}, "notes_on_the_results": {"notes": ["With 2% less and more volume (steps of 0.02 in ln V), and the shape and atoms relaxed, in the same magnetic order, the pressure changes by +3.41 and −3.13 GPa, which is a bulk modulus of 164 GPa. Each 1% of volume changes a by 0.35%, b by 0.33% and c by 0.32%.", "The r²SCAN+U gap changes by +83 meV when squeezed and by −82 meV when stretched, so dE/d ln V is −4.13 eV and dE/dP is 25.3 meV per GPa.", "The least direct gap changes by +91 meV when squeezed and by −90 meV when stretched, so its dE/d ln V is −4.52 eV and its dE/dP is 27.6 meV per GPa.", "The integral of the spin density's size, which is 0.80 μB per atom, changes by −0.22% when squeezed and by +0.22% when stretched, so d ln m/d ln V is 0.11.", "The remaining notes are on the crystal's structure and ground state.", "Another structure of this formula, one from OQMD in space group P-3m1, lies 6 meV per atom below the crystal."]}, "run_times": {"this_property": ["r²SCAN+U relaxation in a fixed cell, 7 runs (12 atoms, 288 k-points, spin-polarised): from 5 s (1 step) to 25 s (3 steps) on 16 vCPUs, summing to 97 s.", "r²SCAN+U single point with band energies, 3 runs (12 atoms, 288 k-points, bands at 76 k-points, spin-polarised): 5 to 14 s each on 16 vCPUs, summing to 29 s.", "Together these used 34 vCPU-minutes."]}}